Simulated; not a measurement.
{"material": "amorphous Ga₀.₉Zn₀.₁O₁.₄₅ on InGaAs₂", "family": "amorphous insulators on silicon, germanium and other cubic channels", "design": {"channel": "InGaAs2", "host": "Ga", "guest": "Zn", "share": 0.1, "nitrogen": 0}, "what": "one periodic stack of amorphous Ga₀.₉Zn₀.₁O₁.₄₅ and InGaAs₂(001), with two interfaces", "formula": "Ga88In24Zn7As40O115", "method": "A stack is periodic, with two abrupt interfaces on InGaAs₂(001), and has no native oxide, interlayer, hydrogen or fixed charge. Both of the channel's faces end in Ga and In. The insulator has just enough extra anions to take the electrons of the faces' cut bonds. The channel is an unstrained, ordered cell of eight atoms, and not a random alloy. The insulator was melted and quenched between the faces by the learned potential PET-MAD, with every mass set to 25 u, under restraints that keep the channel whole, its back bonds free of anions, the anions apart and the film unpolarised. Then r²SCAN relaxed it for up to about eight steps at one k-point, with the channel's inner planes held, and lined up the two sides by the potentials at their atoms. The insulator's edges are medians over 6 cells of the glass alone, which PET-MAD quenched and r²SCAN relaxed. They are from PBE0 with 1/ε∞ of exact exchange, in one snapshot of PET-MAD's zero-point and 300 K vibrations. The channel's edges are HSE06's at r²SCAN's lattice, with the valence edge raised as spin–orbit coupling raises r²SCAN's. The code is our DFT code, but for the channel's lattice and spin–orbit shift and the glass's ε∞, which are VASP's.", "check_against_measurements": {"summary": "This method failed its check, against internal photoemission from one group on 12 channels and photoemission from seven groups on silicon. Between channels, a change in the insulator's conduction edge over the channel's valence edge was 0.68 eV off (root mean square), where 0.5 was allowed and predicting no change gives 0.70. A change of insulator was 0.69 eV off for electrons, against 0.64, and 0.87 for holes, against 0.92. Without silica, both were about twice as far off as predicting no change. Against internal photoemission, the conduction edges of insulators other than silica lay 0.5 eV too low on silicon, on average, and 0.5 eV too high on germanium. Barriers for holes were 0.7 eV too high on average, and Al₂O₃'s and HfO₂'s on silicon 0.9 to 2.3 eV too high. Nine of the alloy channels weren't compared, SiGe among them. The channel's gap, which the barrier for electrons subtracts, is unchecked, as are the density, the permittivity and the bonds.", "properties": {}}, "caveats": ["The potential feels no long-range field, and it sets where the ions near the interface end up, and so the interface's dipole. Melting eight pairs again in r²SCAN moved their mean barriers by up to 0.7 eV, and the standard errors leave that out.", "A stack has a gap if r²SCAN gives it over 0.3 eV at its one k-point. The others are averaged in, and the mean is unsound if they are the majority.", "By our own rule, a cell is partly crystallised if its cations' strongest Bragg peak is over half a perfect crystal's. Glassy ones have 0.15 to 0.4 of it, and some lie between.", "The hybrid's gaps of these glasses can miss those of real films by about 2 eV either way. Silica's is 9.9 eV against a measured 8.9 (Afanas'ev and Stesmans, 2000)."], "this_stack": {"electron_barrier_ev": 0.988, "hole_barrier_ev": 3.03, "r2scan_gap_at_one_k_point_ev": 1.372}, "mean_of_all_stacks": {"electron_barrier_ev": 0.676, "hole_barrier_ev": 3.341, "percent_with_a_gap": 100.0}, "partly_crystallised": false, "strongest_bragg_peak_of_the_cations": 0.184, "mean_atom_of_the_channel_faces": {"bonds_to_insulator_anions": 2.188, "bonds_to_insulator_cations": 0.375, "bonds_along_the_face": 0.0, "share_with_under_four_bonds": 0.0}, "largest_force_left_ev_angstrom": 0.047, "quench_ps": 15.0, "structure_from_learned_potential": {"lattice_angstrom": [[11.782, 0.0, 0.0], [0.0, 11.782, 0.0], [0.0, 0.0, 33.549]], "sites_fractional": [["Ga", 0.9831, 0.0003, 0.4335], ["In", 0.2738, 0.2675, 0.4498], ["Ga", 0.0356, 0.5144, 0.4304], ["In", 0.2264, 0.738, 0.4419], ["Ga", 0.5159, 0.022, 0.4415], ["In", 0.7227, 0.2532, 0.455], ["Ga", 0.4822, 0.4996, 0.4217], ["In", 0.7856, 0.7688, 0.4388], ["As", 0.1318, 0.3648, 0.3942], ["As", 0.3835, 0.1305, 0.3985], ["As", 0.1097, 0.8742, 0.3939], ["As", 0.3735, 0.6458, 0.391], ["As", 0.6226, 0.3698, 0.3941], ["As", 0.8701, 0.1436, 0.3996], ["As", 0.6206, 0.8775, 0.3999], ["As", 0.8961, 0.6305, 0.3926], ["Ga", 0.9991, 0.252, 0.3529], ["In", 0.2514, 0.002, 0.353], ["Ga", 0.0035, 0.7533, 0.3486], ["In", 0.2503, 0.5005, 0.35], ["Ga", 0.5007, 0.2487, 0.3517], ["In", 0.7519, 0.0057, 0.3533], ["Ga", 0.5051, 0.7597, 0.3512], ["In", 0.7543, 0.5023, 0.3517], ["As", 0.1151, 0.125, 0.3073], ["As", 0.385, 0.375, 0.3073], ["As", 0.1151, 0.625, 0.3073], ["As", 0.385, 0.875, 0.3073], ["As", 0.6151, 0.125, 0.3073], ["As", 0.885, 0.375, 0.3073], ["As", 0.6151, 0.625, 0.3073], ["As", 0.885, 0.875, 0.3073], ["Ga", 0.0, 0.0, 0.2634], ["In", 0.25, 0.25, 0.2634], ["Ga", 0.0, 0.5, 0.2634], ["In", 0.25, 0.75, 0.2634], ["Ga", 0.5, 0.0, 0.2634], ["In", 0.75, 0.25, 0.2634], ["Ga", 0.5, 0.5, 0.2634], ["In", 0.75, 0.75, 0.2634], ["As", 0.1151, 0.375, 0.2195], ["As", 0.385, 0.125, 0.2195], ["As", 0.1151, 0.875, 0.2195], ["As", 0.385, 0.625, 0.2195], ["As", 0.6151, 0.375, 0.2195], ["As", 0.885, 0.125, 0.2195], ["As", 0.6151, 0.875, 0.2195], ["As", 0.885, 0.625, 0.2195], ["Ga", 0.0, 0.25, 0.1756], ["In", 0.25, 0.0, 0.1756], ["Ga", 0.0, 0.75, 0.1756], ["In", 0.25, 0.5, 0.1756], ["Ga", 0.5, 0.25, 0.1756], ["In", 0.75, 0.0, 0.1756], ["Ga", 0.5, 0.75, 0.1756], ["In", 0.75, 0.5, 0.1756], ["As", 0.1151, 0.125, 0.1317], ["As", 0.385, 0.375, 0.1317], ["As", 0.1151, 0.625, 0.1317], ["As", 0.385, 0.875, 0.1317], ["As", 0.6151, 0.125, 0.1317], ["As", 0.885, 0.375, 0.1317], ["As", 0.6151, 0.625, 0.1317], ["As", 0.885, 0.875, 0.1317], ["Ga", 0.9968, 0.9993, 0.0886], ["In", 0.2514, 0.2513, 0.0865], ["Ga", 0.0039, 0.4951, 0.0875], ["In", 0.2567, 0.7424, 0.0879], ["Ga", 0.504, 0.0022, 0.088], ["In", 0.7556, 0.245, 0.0849], ["Ga", 0.5055, 0.4973, 0.0888], ["In", 0.7528, 0.749, 0.0875], ["As", 0.1234, 0.3808, 0.04], ["As", 0.3974, 0.1316, 0.043], ["As", 0.1016, 0.8576, 0.0486], ["As", 0.4092, 0.6302, 0.0446], ["As", 0.6236, 0.3829, 0.041], ["As", 0.8915, 0.1181, 0.0398], ["As", 0.6343, 0.8936, 0.045], ["As", 0.8826, 0.6138, 0.046], ["Ga", 0.031, 0.2252, 0.999], ["In", 0.2392, 0.9992, 0.0181], ["Ga", 0.9821, 0.7418, 0.9997], ["In", 0.2786, 0.5041, 0.001], ["Ga", 0.4956, 0.2822, 0.9969], ["In", 0.7759, 0.9801, 0.989], ["Ga", 0.5469, 0.7515, 0.0034], ["In", 0.7463, 0.5192, 0.9942], ["O", 0.8849, 0.9709, 0.7528], ["Ga", 0.9889, 0.6078, 0.763], ["Ga", 0.1159, 0.5495, 0.8416], ["Ga", 0.8809, 0.9109, 0.5193], ["Ga", 0.51, 0.1427, 0.5153], ["O", 0.5019, 0.2184, 0.5673], ["O", 0.1062, 0.8687, 0.8411], ["Ga", 0.1629, 0.2089, 0.5372], ["Ga", 0.8126, 0.7925, 0.6337], ["Zn", 0.0166, 0.5779, 0.5104], ["O", 0.8237, 0.0331, 0.5501], ["Ga", 0.3127, 0.7963, 0.9496], ["Ga", 0.3296, 0.1072, 0.6747], ["Ga", 0.9444, 0.3132, 0.7581], ["O", 0.023, 0.6433, 0.961], ["Ga", 0.376, 0.8775, 0.7289], ["Ga", 0.7478, 0.2818, 0.6353], ["O", 0.7356, 0.5472, 0.6728], ["Ga", 0.074, 0.0111, 0.8554], ["O", 0.4608, 0.8226, 0.9653], ["O", 0.5197, 0.902, 0.7124], ["Zn", 0.5835, 0.554, 0.8906], ["Ga", 0.9901, 0.3422, 0.507], ["O", 0.0617, 0.2338, 0.78], ["O", 0.8271, 0.4887, 0.858], ["Ga", 0.1088, 0.4578, 0.6964], ["Ga", 0.1843, 0.0509, 0.9378], ["Ga", 0.7342, 0.3619, 0.5388], ["Ga", 0.3533, 0.6686, 0.8734], ["O", 0.5946, 0.4024, 0.8762], ["O", 0.859, 0.4005, 0.6262], ["O", 0.2128, 0.9084, 0.9627], ["O", 0.7851, 0.2327, 0.8882], ["Ga", 0.7414, 0.3615, 0.8641], ["Ga", 0.003, 0.7926, 0.8142], ["O", 0.1906, 0.1048, 0.8385], ["O", 0.2157, 0.0602, 0.5409], ["Ga", 0.5091, 0.4335, 0.6533], ["Ga", 0.3486, 0.4137, 0.9189], ["O", 0.3019, 0.8798, 0.7783], ["O", 0.412, 0.538, 0.8959], ["Ga", 0.0167, 0.7683, 0.5737], ["O", 0.2144, 0.5974, 0.7936], ["Ga", 0.5321, 0.8473, 0.9102], ["O", 0.7277, 0.6778, 0.4867], ["O", 0.3882, 0.2941, 0.886], ["Ga", 0.5192, 0.1044, 0.603], ["O", 0.8204, 0.2013, 0.675], ["O", 0.1457, 0.1243, 0.9858], ["Ga", 0.2319, 0.3159, 0.6329], ["Ga", 0.207, 0.8789, 0.6662], ["Ga", 0.7576, 0.7652, 0.942], ["O", 0.3831, 0.3603, 0.6268], ["Ga", 0.9987, 0.9956, 0.6325], ["O", 0.5928, 0.4839, 0.6096], ["O", 0.0281, 0.4496, 0.5498], ["O", 0.9984, 0.5735, 0.7079], ["O", 0.9407, 0.8607, 0.6112], ["O", 0.7331, 0.3608, 0.8081], ["O", 0.8343, 0.2889, 0.5036], ["O", 0.7003, 0.0599, 0.8025], ["Zn", 0.2884, 0.0371, 0.7953], ["Ga", 0.5978, 0.9689, 0.7566], ["O", 0.3729, 0.0667, 0.6216], ["Ga", 0.6904, 0.225, 0.7845], ["O", 0.2016, 0.5743, 0.6716], ["Ga", 0.5035, 0.5643, 0.5746], ["Ga", 0.5624, 0.0519, 0.8352], ["Ga", 0.7892, 0.5108, 0.8038], ["O", 0.0325, 0.2639, 0.874], ["O", 0.6118, 0.118, 0.4715], ["Ga", 0.7634, 0.6678, 0.5445], ["O", 0.3433, 0.871, 0.5665], ["Ga", 0.8402, 0.0891, 0.7157], ["Ga", 0.8414, 0.6167, 0.6992], ["O", 0.2425, 0.269, 0.5794], ["O", 0.5647, 0.0951, 0.8901], ["O", 0.3674, 0.8065, 0.8982], ["O", 0.0788, 0.0563, 0.4711], ["O", 0.3806, 0.4084, 0.4492], ["O", 0.9984, 0.6336, 0.8192], ["Zn", 0.6177, 0.9544, 0.6697], ["Ga", 0.5643, 0.7579, 0.8309], ["Ga", 0.886, 0.1638, 0.5688], ["Ga", 0.7473, 0.5279, 0.6182], ["O", 0.5802, 0.7086, 0.8856], ["Ga", 0.5713, 0.6693, 0.493], ["O", 0.1516, 0.7308, 0.5988], ["Ga", 0.3465, 0.6355, 0.6811], ["O", 0.0821, 0.8002, 0.6805], ["Ga", 0.4428, 0.1683, 0.9139], ["O", 0.4289, 0.4532, 0.5439], ["Ga", 0.0936, 0.6682, 0.6499], ["O", 0.684, 0.633, 0.8154], ["Ga", 0.306, 0.7214, 0.7836], ["O", 0.5501, 0.9024, 0.8561], ["Ga", 0.5983, 0.1892, 0.6939], ["O", 0.6659, 0.8917, 0.9386], ["O", 0.0198, 0.3248, 0.7087], ["O", 0.1177, 0.6153, 0.4637], ["Zn", 0.9742, 0.2574, 0.6587], ["O", 0.1579, 0.9721, 0.6247], ["O", 0.4559, 0.7644, 0.4825], ["O", 0.684, 0.046, 0.7165], ["O", 0.5654, 0.0156, 0.5602], ["O", 0.9257, 0.4588, 0.7774], ["O", 0.2405, 0.8479, 0.4915], ["Ga", 0.6827, 0.1534, 0.9203], ["O", 0.4123, 0.4048, 0.8], ["O", 0.9701, 0.1391, 0.6156], ["Ga", 0.3893, 0.324, 0.5708], ["O", 0.3905, 0.2491, 0.5036], ["O", 0.5586, 0.2108, 0.9525], ["Ga", 0.8464, 0.9995, 0.8057], ["O", 0.9273, 0.0644, 0.8462], ["O", 0.614, 0.106, 0.6442], ["O", 0.5897, 0.6638, 0.5475], ["O", 0.2615, 0.6488, 0.9599], ["O", 0.0083, 0.2166, 0.5425], ["Zn", 0.1785, 0.2461, 0.7347], ["O", 0.1487, 0.2975, 0.493], ["O", 0.7544, 0.2481, 0.5806], ["Ga", 0.1398, 0.959, 0.5055], ["O", 0.8247, 0.6382, 0.7555], ["O", 0.7874, 0.4746, 0.938], ["O", 0.6264, 0.8286, 0.7821], ["O", 0.6148, 0.3236, 0.5053], ["O", 0.196, 0.4354, 0.934], ["O", 0.8638, 0.8286, 0.9793], ["O", 0.1746, 0.4037, 0.8291], ["Ga", 0.2722, 0.4469, 0.7851], ["O", 0.9764, 0.6091, 0.6222], ["O", 0.5574, 0.2153, 0.8231], ["O", 0.8519, 0.8401, 0.8173], ["O", 0.9838, 0.2708, 0.9484], ["O", 0.213, 0.2102, 0.673], ["Ga", 0.8729, 0.5623, 0.9042], ["O", 0.5947, 0.2556, 0.744], ["O", 0.8826, 0.9045, 0.4646], ["O", 0.03, 0.8946, 0.5378], ["O", 0.5438, 0.5303, 0.4716], ["Ga", 0.4746, 0.3949, 0.4946], ["O", 0.0534, 0.0487, 0.9094], ["O", 0.9556, 0.461, 0.4732], ["O", 0.9304, 0.6888, 0.5381], ["O", 0.435, 0.0095, 0.491], ["O", 0.7039, 0.9019, 0.6251], ["O", 0.7698, 0.5019, 0.5581], ["Zn", 0.446, 0.2072, 0.7617], ["O", 0.3439, 0.7206, 0.7291], ["O", 0.026, 0.5113, 0.8949], ["Ga", 0.2705, 0.0011, 0.5872], ["Ga", 0.7573, 0.7473, 0.7874], ["O", 0.4478, 0.1546, 0.7019], ["O", 0.455, 0.5333, 0.6879], ["O", 0.6174, 0.3215, 0.6624], ["O", 0.8338, 0.2027, 0.7572], ["O", 0.9572, 0.9991, 0.6855], ["O", 0.7584, 0.8342, 0.541], ["Ga", 0.961, 0.8618, 0.7165], ["O", 0.8476, 0.7737, 0.6876], ["O", 0.3937, 0.3831, 0.9717], ["O", 0.417, 0.6949, 0.8229], ["Ga", 0.1376, 0.601, 0.9284], ["O", 0.839, 0.7089, 0.9024], ["Ga", 0.9896, 0.4637, 0.6017], ["O", 0.8108, 0.0889, 0.9409], ["Ga", 0.9287, 0.1579, 0.9035], ["Ga", 0.125, 0.2479, 0.8287], ["Ga", 0.6992, 0.9475, 0.5718], ["O", 0.2136, 0.4138, 0.7357], ["Ga", 0.0622, 0.3653, 0.9142], ["O", 0.6601, 0.6712, 0.9757], ["Ga", 0.3879, 0.8727, 0.5111], ["O", 0.3309, 0.0815, 0.9295], ["O", 0.3218, 0.7798, 0.6521], ["Ga", 0.4828, 0.3417, 0.8419], ["O", 0.4798, 0.0326, 0.7864], ["O", 0.2781, 0.9752, 0.7005], ["Ga", 0.3093, 0.7438, 0.5972], ["O", 0.2901, 0.1824, 0.7694], ["O", 0.3847, 0.6162, 0.6028], ["O", 0.095, 0.3926, 0.6393], ["O", 0.7643, 0.6781, 0.6024], ["O", 0.1982, 0.637, 0.8776], ["O", 0.0196, 0.7702, 0.7584]]}, "structure_after_r2scan": {"lattice_angstrom": [[11.782, 0.0, 0.0], [0.0, 11.782, 0.0], [0.0, 0.0, 33.549]], "sites_fractional": [["Ga", 0.9759, 0.9921, 0.4342], ["In", 0.2613, 0.263, 0.4489], ["Ga", 0.0284, 0.5079, 0.4304], ["In", 0.2199, 0.7295, 0.4425], ["Ga", 0.5081, 0.0118, 0.441], ["In", 0.7141, 0.2471, 0.4529], ["Ga", 0.4751, 0.4945, 0.4212], ["In", 0.778, 0.7611, 0.4398], ["As", 0.1252, 0.3614, 0.3934], ["As", 0.3784, 0.1262, 0.3987], ["As", 0.1049, 0.8683, 0.3945], ["As", 0.3696, 0.6437, 0.3913], ["As", 0.617, 0.367, 0.3936], ["As", 0.8682, 0.14, 0.4], ["As", 0.6162, 0.8713, 0.4], ["As", 0.8918, 0.6275, 0.393], ["Ga", 0.9954, 0.2478, 0.3523], ["In", 0.2471, 0.9977, 0.3535], ["Ga", 0.9998, 0.7496, 0.3486], ["In", 0.2473, 0.4974, 0.3502], ["Ga", 0.4959, 0.2443, 0.3517], ["In", 0.7489, 0.0022, 0.3538], ["Ga", 0.5023, 0.7563, 0.351], ["In", 0.7513, 0.4993, 0.3519], ["As", 0.1151, 0.125, 0.3073], ["As", 0.385, 0.375, 0.3073], ["As", 0.1151, 0.625, 0.3073], ["As", 0.385, 0.875, 0.3073], ["As", 0.6151, 0.125, 0.3073], ["As", 0.885, 0.375, 0.3073], ["As", 0.6151, 0.625, 0.3073], ["As", 0.885, 0.875, 0.3073], ["Ga", 0.0, 0.0, 0.2634], ["In", 0.25, 0.25, 0.2634], ["Ga", 0.0, 0.5, 0.2634], ["In", 0.25, 0.75, 0.2634], ["Ga", 0.5, 0.0, 0.2634], ["In", 0.75, 0.25, 0.2634], ["Ga", 0.5, 0.5, 0.2634], ["In", 0.75, 0.75, 0.2634], ["As", 0.1151, 0.375, 0.2195], ["As", 0.385, 0.125, 0.2195], ["As", 0.1151, 0.875, 0.2195], ["As", 0.385, 0.625, 0.2195], ["As", 0.6151, 0.375, 0.2195], ["As", 0.885, 0.125, 0.2195], ["As", 0.6151, 0.875, 0.2195], ["As", 0.885, 0.625, 0.2195], ["Ga", 0.0, 0.25, 0.1756], ["In", 0.25, 0.0, 0.1756], ["Ga", 0.0, 0.75, 0.1756], ["In", 0.25, 0.5, 0.1756], ["Ga", 0.5, 0.25, 0.1756], ["In", 0.75, 0.0, 0.1756], ["Ga", 0.5, 0.75, 0.1756], ["In", 0.75, 0.5, 0.1756], ["As", 0.1151, 0.125, 0.1317], ["As", 0.385, 0.375, 0.1317], ["As", 0.1151, 0.625, 0.1317], ["As", 0.385, 0.875, 0.1317], ["As", 0.6151, 0.125, 0.1317], ["As", 0.885, 0.375, 0.1317], ["As", 0.6151, 0.625, 0.1317], ["As", 0.885, 0.875, 0.1317], ["Ga", 0.9968, 0.999, 0.0884], ["In", 0.2499, 0.252, 0.0864], ["Ga", 0.0022, 0.4956, 0.0872], ["In", 0.255, 0.7438, 0.0879], ["Ga", 0.5025, 0.0024, 0.0882], ["In", 0.7542, 0.2456, 0.0854], ["Ga", 0.5049, 0.4974, 0.0886], ["In", 0.7524, 0.7486, 0.0876], ["As", 0.1194, 0.38, 0.0396], ["As", 0.393, 0.1282, 0.0426], ["As", 0.098, 0.8544, 0.0479], ["As", 0.4066, 0.6305, 0.0447], ["As", 0.6195, 0.3793, 0.0408], ["As", 0.886, 0.1156, 0.0404], ["As", 0.6304, 0.892, 0.0453], ["As", 0.8798, 0.6123, 0.0446], ["Ga", 0.0239, 0.2235, 0.0002], ["In", 0.2353, 0.9967, 0.0166], ["Ga", 0.9799, 0.7408, 0.9983], ["In", 0.276, 0.5028, 0.0018], ["Ga", 0.4883, 0.2751, 0.9981], ["In", 0.771, 0.9755, 0.9898], ["Ga", 0.5395, 0.7529, 0.0035], ["In", 0.7347, 0.5199, 0.994], ["O", 0.8774, 0.9594, 0.7514], ["Ga", 0.9812, 0.5936, 0.7632], ["Ga", 0.1141, 0.5401, 0.842], ["Ga", 0.8705, 0.9004, 0.5203], ["Ga", 0.4995, 0.1465, 0.511], ["O", 0.4871, 0.1902, 0.5657], ["O", 0.0951, 0.8623, 0.8405], ["Ga", 0.1467, 0.1929, 0.5357], ["Ga", 0.8059, 0.7707, 0.6352], ["Zn", 0.0112, 0.5616, 0.5108], ["O", 0.8098, 0.017, 0.5523], ["Ga", 0.3048, 0.7921, 0.9491], ["Ga", 0.3099, 0.0953, 0.6764], ["Ga", 0.9307, 0.3002, 0.7588], ["O", 0.0175, 0.64, 0.9601], ["Ga", 0.3624, 0.8616, 0.7294], ["Ga", 0.7463, 0.2707, 0.6373], ["O", 0.7204, 0.538, 0.6734], ["Ga", 0.0607, 0.0044, 0.8548], ["O", 0.4521, 0.8219, 0.9653], ["O", 0.5016, 0.9053, 0.7138], ["Zn", 0.5927, 0.5388, 0.9042], ["Ga", 0.9759, 0.3293, 0.5066], ["O", 0.0467, 0.2226, 0.7825], ["O", 0.8205, 0.4725, 0.8558], ["Ga", 0.0988, 0.4398, 0.6965], ["Ga", 0.1688, 0.0449, 0.9379], ["Ga", 0.7202, 0.3455, 0.5395], ["Ga", 0.3608, 0.6541, 0.8768], ["O", 0.5845, 0.4029, 0.8716], ["O", 0.844, 0.3941, 0.6268], ["O", 0.203, 0.9032, 0.9617], ["O", 0.773, 0.2273, 0.8884], ["Ga", 0.7255, 0.3486, 0.8598], ["Ga", 0.9954, 0.7815, 0.8136], ["O", 0.1812, 0.097, 0.8384], ["O", 0.2038, 0.0463, 0.5411], ["Ga", 0.4956, 0.4082, 0.6528], ["Ga", 0.3423, 0.402, 0.9206], ["O", 0.2941, 0.8604, 0.7793], ["O", 0.4142, 0.528, 0.9034], ["Ga", 0.0081, 0.7516, 0.5735], ["O", 0.2138, 0.5806, 0.7937], ["Ga", 0.5273, 0.8371, 0.9105], ["O", 0.7206, 0.6637, 0.4864], ["O", 0.3819, 0.2846, 0.8863], ["Ga", 0.5027, 0.077, 0.6024], ["O", 0.8249, 0.1815, 0.6723], ["O", 0.1325, 0.1178, 0.986], ["Ga", 0.2209, 0.2984, 0.6308], ["Ga", 0.1971, 0.8617, 0.6657], ["Ga", 0.754, 0.762, 0.9416], ["O", 0.3723, 0.3397, 0.6242], ["Ga", 0.9879, 0.9751, 0.6313], ["O", 0.5802, 0.4655, 0.6102], ["O", 0.0136, 0.432, 0.5505], ["O", 0.9882, 0.5547, 0.7085], ["O", 0.93, 0.8409, 0.6107], ["O", 0.7204, 0.3539, 0.8037], ["O", 0.8194, 0.2815, 0.5022], ["O", 0.6893, 0.0423, 0.801], ["Zn", 0.2843, 0.0208, 0.7968], ["Ga", 0.584, 0.9609, 0.7589], ["O", 0.3551, 0.0532, 0.6227], ["Ga", 0.6777, 0.2112, 0.784], ["O", 0.1917, 0.5577, 0.6728], ["Ga", 0.4938, 0.5485, 0.5751], ["Ga", 0.5569, 0.0379, 0.8372], ["Ga", 0.7806, 0.5021, 0.8024], ["O", 0.0192, 0.2586, 0.8757], ["O", 0.6032, 0.1124, 0.4688], ["Ga", 0.756, 0.6504, 0.5445], ["O", 0.3302, 0.8576, 0.5668], ["Ga", 0.8281, 0.0751, 0.7147], ["Ga", 0.8325, 0.5972, 0.6997], ["O", 0.2272, 0.2565, 0.5771], ["O", 0.5522, 0.0785, 0.8925], ["O", 0.3607, 0.7985, 0.8978], ["O", 0.0739, 0.0437, 0.4717], ["O", 0.3735, 0.4001, 0.4475], ["O", 0.9968, 0.6225, 0.8193], ["Zn", 0.6099, 0.9364, 0.6714], ["Ga", 0.5636, 0.7386, 0.833], ["Ga", 0.8752, 0.1475, 0.5699], ["Ga", 0.732, 0.5137, 0.6187], ["O", 0.5647, 0.6919, 0.8882], ["Ga", 0.5644, 0.6621, 0.4939], ["O", 0.1426, 0.7111, 0.5984], ["Ga", 0.338, 0.6169, 0.6816], ["O", 0.0735, 0.7826, 0.6808], ["Ga", 0.4334, 0.1588, 0.9154], ["O", 0.4186, 0.4387, 0.5445], ["Ga", 0.0854, 0.6514, 0.65], ["O", 0.6789, 0.6267, 0.8161], ["Ga", 0.3084, 0.7035, 0.7848], ["O", 0.5536, 0.8862, 0.8564], ["Ga", 0.5763, 0.1726, 0.6929], ["O", 0.6601, 0.8861, 0.9383], ["O", 0.0104, 0.3062, 0.7098], ["O", 0.1118, 0.6056, 0.4643], ["Zn", 0.9873, 0.2237, 0.6599], ["O", 0.1451, 0.9489, 0.6236], ["O", 0.4585, 0.7663, 0.4828], ["O", 0.6725, 0.0334, 0.7164], ["O", 0.5495, 0.9741, 0.5653], ["O", 0.9201, 0.4459, 0.7779], ["O", 0.2388, 0.8391, 0.4916], ["Ga", 0.6717, 0.1457, 0.9205], ["O", 0.394, 0.3576, 0.7968], ["O", 0.9701, 0.1192, 0.6134], ["Ga", 0.3771, 0.3027, 0.5676], ["O", 0.3746, 0.2464, 0.5038], ["O", 0.55, 0.2072, 0.9523], ["Ga", 0.8371, 0.986, 0.8043], ["O", 0.9171, 0.0571, 0.843], ["O", 0.592, 0.0854, 0.6455], ["O", 0.5802, 0.6485, 0.548], ["O", 0.2542, 0.6449, 0.9605], ["O", 0.9916, 0.198, 0.5398], ["Zn", 0.1567, 0.2277, 0.7362], ["O", 0.1341, 0.2847, 0.4921], ["O", 0.7471, 0.2352, 0.5818], ["Ga", 0.1319, 0.9435, 0.5057], ["O", 0.8145, 0.6208, 0.7564], ["O", 0.7437, 0.4902, 0.933], ["O", 0.6146, 0.8158, 0.7805], ["O", 0.5978, 0.309, 0.5058], ["O", 0.1883, 0.4276, 0.9334], ["O", 0.8612, 0.8268, 0.9777], ["O", 0.1658, 0.3914, 0.8298], ["Ga", 0.2607, 0.4293, 0.7849], ["O", 0.9661, 0.5941, 0.6235], ["O", 0.5675, 0.2041, 0.8282], ["O", 0.8435, 0.8272, 0.8155], ["O", 0.9718, 0.2698, 0.9498], ["O", 0.1856, 0.1892, 0.6687], ["Ga", 0.858, 0.556, 0.9001], ["O", 0.5757, 0.229, 0.7447], ["O", 0.873, 0.8982, 0.4653], ["O", 0.0206, 0.8775, 0.5373], ["O", 0.5322, 0.5242, 0.472], ["Ga", 0.4623, 0.3914, 0.4941], ["O", 0.0389, 0.0442, 0.9088], ["O", 0.9487, 0.4494, 0.4724], ["O", 0.9228, 0.6683, 0.5392], ["O", 0.4286, 0.0065, 0.4912], ["O", 0.7011, 0.884, 0.6286], ["O", 0.7537, 0.4866, 0.5576], ["Zn", 0.4178, 0.2135, 0.7577], ["O", 0.3428, 0.7026, 0.7296], ["O", 0.0141, 0.5061, 0.8958], ["Ga", 0.2569, 0.9872, 0.5876], ["Ga", 0.7469, 0.7382, 0.7852], ["O", 0.4203, 0.1809, 0.6957], ["O", 0.4402, 0.5078, 0.6876], ["O", 0.6132, 0.3048, 0.6637], ["O", 0.8194, 0.1913, 0.7559], ["O", 0.9472, 0.9817, 0.6839], ["O", 0.7525, 0.8166, 0.5416], ["Ga", 0.9523, 0.8474, 0.7161], ["O", 0.8405, 0.7547, 0.6889], ["O", 0.3848, 0.3747, 0.9737], ["O", 0.4159, 0.6753, 0.8243], ["Ga", 0.1323, 0.5941, 0.9283], ["O", 0.8306, 0.704, 0.9007], ["Ga", 0.9772, 0.4491, 0.6027], ["O", 0.8015, 0.0857, 0.9416], ["Ga", 0.9172, 0.157, 0.9066], ["Ga", 0.1098, 0.2382, 0.8309], ["Ga", 0.6897, 0.923, 0.5748], ["O", 0.2036, 0.3939, 0.7358], ["Ga", 0.0531, 0.3612, 0.9151], ["O", 0.6532, 0.6725, 0.9763], ["Ga", 0.3856, 0.8688, 0.5128], ["O", 0.3141, 0.0843, 0.9313], ["O", 0.3115, 0.7612, 0.6527], ["Ga", 0.4767, 0.3262, 0.842], ["O", 0.4662, 0.023, 0.791], ["O", 0.2661, 0.9585, 0.6999], ["Ga", 0.3001, 0.7293, 0.5974], ["O", 0.274, 0.1423, 0.759], ["O", 0.3755, 0.602, 0.6029], ["O", 0.0842, 0.3766, 0.6394], ["O", 0.7527, 0.6619, 0.6025], ["O", 0.2011, 0.6209, 0.878], ["O", 0.009, 0.7557, 0.7581]]}, "definitions": "The barrier for holes is the channel's valence edge less the insulator's, and that for electrons is the insulator's conduction edge less the channel's. By our own rule, the glass's valence edge passes over one filled level for every 20 anions, which in oxides usually puts it 0.2 to 0.7 eV under the highest, and with nitrogen can put it further. Its conduction edge passes over up to as many empty levels that are spread over fewer than ten atoms.", "run_times": ["r²SCAN and HSE06 on the channel's crystal in our DFT code (8 atoms): 279 s on 16 vCPUs (AMD EPYC).", "melt, quench and vibrations of the glass with PET-MAD, 6 runs (125 atoms): 3,439 to 6,053 s each on 4 vCPUs (AMD EPYC).", "r²SCAN relaxation of the glass in our DFT code, 6 runs (125 atoms): 181 to 2,548 s each on 16 vCPUs (AMD EPYC, Intel Xeon).", "levels of the glass in our DFT code, once with HSE06 and twice with dielectric-dependent PBE0, 6 runs (125 atoms): 420 to 865 s each on 16 vCPUs (AMD EPYC, Intel Xeon).", "melt and quench of the insulator on the channel with PET-MAD, 10 runs (274 atoms): 1,322 to 1,615 s each on 16 vCPUs (AMD EPYC).", "r²SCAN relaxation of the stack in our DFT code, 10 runs (274 atoms): 302 to 954 s each on 16 vCPUs (AMD EPYC, Intel Xeon)."]}